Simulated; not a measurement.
{"formula": "BaCaAu4Sn2", "space_group": "R-3m", "property": "band gap", "method": {"name": "HSE06, without phonons or spin–orbit coupling", "program": "dft", "known_error": "In our tests HSE06 closed several narrow gaps, of up to 0.3 eV, and an optical one of 0.75 eV. A zero can also be false where the real crystal has a lower symmetry."}, "caution": "The crystal's structure or ground state is in some doubt; see the notes after the results.", "structure": {"cell": {"a": 4.893, "c": 28.476}, "sites": [["Ba", "3a", 0, 0, 0], ["Ca", "3b", 0, 0, 0.5], ["Au", "6c", 0, 0, 0.1328], ["Au", "6c", 0, 0, 0.3985], ["Sn", "6c", 0, 0, 0.2399]], "relaxed_in": "r²SCAN", "starting_structure": "a calculated one from the Alexandria database"}, "values": {"band_gap_eV": 0.0, "band_gap_with_spin_orbit_eV": null}, "ground_state": {"method": "r²SCAN", "program": "dft", "energy_above_hull_meV_per_atom": 110, "band_gap_eV": 0.0, "band_gap_with_spin_orbit_eV": 0.0, "magnetic_order": "none"}, "notes_on_the_results": {"notes": ["HSE06 with spin–orbit coupling wasn't run, since so plain a metal would have no gap with it either.", "The remaining notes are on the crystal's structure and ground state.", "Started from a learned potential's guess instead, DFT relaxes the crystal into another form, with space group R-3m and 25.35 Å³ per atom, which is 7 meV per atom lower, and which the energy above the hull doesn't count."]}, "run_times": {"this_property": ["HSE06 single point with band energies (8 atoms, 100 k-points, bands at 10 k-points): 36 s on 16 vCPUs (Intel Xeon)."]}}